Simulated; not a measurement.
{"formula": "La2Mn2C3", "space_group": "C2/m", "property": "magnetic ground state among collinear orders", "method": {"name": "r²SCAN", "program": "dft", "known_error": "On metals of V to Ni other than oxides and halides in our tests, it told rightly whether a magnet has a net moment or is an antiferromagnet in 82 of 96, made strong magnets' net moments 14% too large on average, and gave moments to 13 of 22 that have no magnetic order. Its competing phases and elements may have used any of our builds. Put on one zero, their energies agreed within 0.13 meV per atom in nine of ten, but about one magnetic run in fifty ended in another state."}, "notes": ["The moments are spins alone, and a site's is that within a sphere whose radius is about 0.4 of its atom's shortest bond.", "A label such as C2 counts that element's sites, in the structure's order.", "Plain r²SCAN's moments in the antiferromagnetic metals that we tested were about right where the measured ones are large, but 1 to 2 μB too high where those are about 2 μB or less. Plain r²SCAN also gives moments, small or large, to many metals that have no magnetic order."], "caution": "Some of these results are doubtful; see the notes after them.", "values": {"magnetic_order": "antiferromagnetic", "kind_of_order_is_decided_in_this_method": true, "net_moment_μB_per_formula_unit": 0.0, "site_moments_μB": {"Mn": [1.69, -1.69], "C2": [0.07, -0.07]}, "list_of_orders": [{"order": "the ground state's order (spins opposed in all of the Mn–Mn pairs at 2.57 Å, all at 3.70 Å and all at 5.13 Å)", "energy_meV_per_magnetic_atom": -43}, {"order": "spins opposed in all of the Mn–Mn pairs at 2.57 Å, all at 3.70 Å and none at 5.13 Å", "energy_meV_per_magnetic_atom": -39}, {"order": "spins opposed in none of the Mn–Mn pairs at 2.57 Å, all at 3.70 Å and none at 5.13 Å", "energy_meV_per_magnetic_atom": -20}, {"order": "spins opposed in all of the Mn–Mn pairs at 2.57 Å, none at 3.70 Å and all at 5.13 Å", "energy_meV_per_magnetic_atom": -17.9}, {"order": "parallel spins (1.2 μB on Mn)", "energy_meV_per_magnetic_atom": 0}]}, "structure": {"cell": {"a": 10.443, "b": 3.574, "c": 5.852, "beta": 104.26}, "sites": [["La", "4i", 0.3998, 0, 0.6851], ["Mn", "4i", 0.1599, 0, 0.9067], ["C", "2a", 0, 0, 0], ["C", "4i", 0.3004, 0, 0.2037]], "relaxed_in": "r²SCAN", "starting_structure": "a calculated one from the Alexandria database"}, "ground_state": {"method": "r²SCAN", "program": "dft", "energy_above_hull_meV_per_atom": 84}, "notes_on_the_results": {"notes": ["By their coarse meshes of k-points, the list's energies can be several meV off.", "Spins are opposed in all of the Mn–Mn pairs at 2.63 Å and in none at 3.57 Å. The spins form alternating (100) layers, 1.8 to 3.2 Å apart.", "This is the lowest state found from 19 collinear starts. The list's distances and energies, per Mn, are from rougher runs with fewer k-points, on the structure relaxed from parallel spins. With the two compared states relaxed and with the full k-points, this state lies 69 meV per Mn below parallel spins. The list leaves out further states, from −15.7 up."]}}